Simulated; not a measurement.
{"formula": "ScRhIr2B2", "space_group": "Cmmm", "property": "relaxed structure and formation energy", "method": {"name": "r²SCAN", "program": "our DFT code", "known_error": "On alloys and other crystals with few anions or none in our tests, it missed measured formation enthalpies by 0.05 eV per atom and volumes by 1.5% on average. Its competing phases and elements may have used one too. Put on one zero, their energies agreed within 0.13 meV per atom in nine of ten, but about one magnetic run in fifty ended in another state."}, "notes": ["A learned potential took the relaxation's first steps, and DFT finished it. No distortion of lower symmetry was looked for, except any that an order of spins or orbitals brings, so the crystal may be unstable against one.", "The values with spin–orbit coupling rest on a further run, with no atom moved and the spins started along c. All the others leave it out. In our tests on six compounds, our DFT code and VASP differed by 0.01 eV per atom on average in the coupling's effect on the formation energy.", "The hull is built from a list of measured and predicted phases of these elements, in the same method. Most of those were relaxed by a learned potential and then loosely by DFT, which in a few left the potential's cell as it was.", "In our tests the cohesive energies of 22 transition metals missed by 0.4 eV per atom on average, and a compound carries its elements' errors in proportion.", "The states at the Fermi level are averaged over about 0.1 eV.", "The formation energy is relative to hcp Sc (ferromagnetic in r²SCAN, unlike the real metal; the moments lower that metal by about 40 meV per Sc atom), fcc Rh, fcc Ir and α-rhombohedral B.", "Our list of phases has no other structure of this formula, so none was compared.", "r²SCAN can give a metal moments that are too large, or that the real one lacks, and can choose the wrong order."], "caution": "Some of these results are doubtful; see the notes after them.", "structure": {"cell": {"a": 5.528, "b": 9.498, "c": 2.912}, "sites": [["Sc", "2a", 0, 0, 0], ["Rh", "2c", 0.5, 0, 0.5], ["Ir", "4f", 0.25, 0.25, 0.5], ["B", "4i", 0, 0.3341, 0]], "relaxed_in": "r²SCAN", "before_relaxation": {"source": "a calculated one, made by putting other elements into a structure from the Materials Project or the Crystallography Open Database and relaxing it with the learned potential PET-OMat", "space_group": "Cmmm", "cell": {"a": 5.524, "b": 9.497, "c": 2.964}, "sites": [["Sc", "2a", 0, 0, 0], ["Rh", "2c", 0.5, 0, 0.5], ["Ir", "4f", 0.25, 0.25, 0.5], ["B", "4i", 0, 0.3349, 0]]}}, "values": {"formation_energy_eV_per_atom": -0.701, "energy_above_hull_meV_per_atom": 63, "cohesive_energy_eV_per_atom": 6.72, "band_gap_eV": 0.0, "states_at_fermi_level_per_eV_per_atom": 0.24, "unenhanced_sommerfeld_coefficient_mJ_per_K2_per_mol_of_atoms": 0.55, "density_g_per_cm3": 12.03, "volume_Å3_per_atom": 12.74, "magnetic_order": "antiferromagnetic", "kind_of_order_is_decided_in_this_method": false, "net_moment_μB_per_formula_unit": 0.0, "formation_energy_with_spin_orbit_eV_per_atom": -0.689, "band_gap_with_spin_orbit_eV": 0.0, "states_at_fermi_level_with_spin_orbit_per_eV_per_atom": 0.24, "dimensions_of_bonding": 3, "is_polar": false, "nearest_neighbours_Å": {"Rh–B": 2.15, "Ir–B": 2.16, "Sc–Sc": 2.91}, "neighbours": {"Sc": "2 Sc at 2.91 Å, 8 Ir at 3.11 Å, 4 Rh at 3.12 Å and 6 B (2 at 3.17 and 4 at 3.18 Å)", "Rh": "4 B at 2.15 Å, 4 Ir at 2.75 Å, 2 Rh at 2.91 Å and 4 Sc at 3.12 Å", "Ir": "4 B at 2.16 Å, 2 Rh at 2.75 Å, 4 Ir (2 at 2.76 and 2 at 2.91 Å) and 4 Sc at 3.11 Å", "B": "2 Rh at 2.15 Å, 4 Ir at 2.16 Å and 3 Sc (1 at 3.17 and 2 at 3.18 Å)"}, "lowest_mixture_of_other_formulas": [{"formula": "Sc2Ir5B3", "space_group": "P4/mbm", "share_of_atoms": 0.641, "formation_energy_eV_per_atom": -0.839, "structure_is_from": "our own calculations"}, {"formula": "RhB", "space_group": "P6_3/mmc", "share_of_atoms": 0.179, "formation_energy_eV_per_atom": -0.435, "structure_is_from": "the Materials Project"}, {"formula": "ScRh3B", "space_group": "Pm-3m", "share_of_atoms": 0.128, "formation_energy_eV_per_atom": -0.801, "structure_is_from": "the Materials Project"}, {"formula": "ScIrB2", "space_group": "Pnma", "share_of_atoms": 0.051, "formation_energy_eV_per_atom": -0.879, "structure_is_from": "our own calculations"}], "energy_above_that_mixture_meV_per_atom": 63}, "notes_on_the_results": {"notes": ["The magnetic order is undecided, since the lowest states are too close to rank with confidence.", "Its electrons could fill whole bands, but these overlap the next by at least 1.29 eV."]}, "run_times": {"relaxation_and_ground_state": ["Our DFT code, r²SCAN single point, 9 runs: from 7 s (6 atoms, 420 k-points, light settings) to 31 s (12 atoms, 240 k-points, spin-polarised, light settings) on 4 vCPUs (AMD EPYC), summing to 2.5 min.", "Our DFT code, r²SCAN single point, 3 runs (12 atoms, spin-polarised): from 10 s (240 k-points, light settings) to 23 s (576 k-points) on 16 vCPUs (AMD EPYC), summing to 48 s.", "Our DFT code, r²SCAN relaxation, 3 runs (spin-polarised): from 12 s (6 atoms, 480 k-points, 6 steps) to 28 s (12 atoms, 576 k-points, 4 steps) on 16 vCPUs (AMD EPYC), summing to 55 s.", "Our DFT code, r²SCAN single point with band energies (12 atoms, 576 k-points, bands at 251 k-points, spin-polarised): 30 s on 16 vCPUs (AMD EPYC).", "Our DFT code, r²SCAN single point with density of states (12 atoms, 150 k-points, 1,200-point k-mesh for the density of states, spin-polarised): 21 s on 16 vCPUs (AMD EPYC).", "Our DFT code, r²SCAN+SOC single point with density of states (12 atoms, 150 k-points, 1,200-point k-mesh for the density of states): 2.6 min on 16 vCPUs (AMD EPYC).", "Together these used 92 vCPU-minutes."]}}